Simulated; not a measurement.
{"formula": "Mn4BiSb3", "space_group": "Pmm2", "property": "Bader charges", "method": {"name": "r²SCAN, with Bader's analysis of the density", "program": "our DFT code", "known_error": "In our tests on over 100 crystals, our DFT code's and VASP's mean charges of an element differed by 0.01 e in the median, and by about 0.3 e at most, in perchlorates, where our DFT code's match a calculation with all the electrons."}, "notes": ["A Bader charge is not an oxidation state: in a salt it's usually smaller, and in an alloy it also counts how the atoms share the space.", "Our own script averages the atoms' charges, and gives any maximum of the density on a bond between two like atoms of a non-metal or metalloid to those atoms.", "Electrons between the atoms, as in an electride, count as an atom's unless the density has a maximum there.", "The values leave out spin–orbit coupling.", "The remaining notes are on the crystal's structure and ground state.", "r²SCAN can give a metal moments that are too large, or that the real one lacks, and can choose the wrong order.", "r²SCAN's large moments on Mn made several metals' volumes over 5% too large in our tests."], "values": {"mean_charges_e": {"Mn": 0.63, "Bi": -0.48, "Sb": -0.68}, "mean_basin_volumes_Å3": {"Mn": 14.0, "Bi": 31.0, "Sb": 30.5}}, "structure": {"cell": {"a": 4.191, "b": 5.869, "c": 7.251}, "sites": [["Mn", "2g", 0, 0.2533, 0], ["Mn", "2h", 0.5, 0.2541, 0.4863], ["Bi", "1a", 0, 0, 0.6607], ["Sb", "1b", 0, 0.5, 0.3288], ["Sb", "1c", 0.5, 0, 0.1586], ["Sb", "1d", 0.5, 0.5, 0.8253]], "relaxed_in": "r²SCAN", "starting_structure": "a calculated one from the Materials Project"}, "ground_state": {"method": "r²SCAN", "program": "our DFT code", "energy_above_hull_meV_per_atom": 3, "magnetic_order": "ferromagnetic"}, "run_times": {"this_property": ["Our DFT code, r²SCAN single point with Bader charges (8 atoms, 480 k-points, spin-polarised): 49 s on 16 vCPUs (AMD EPYC)."]}}